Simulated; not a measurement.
{"formula": "InTeBr", "space_group": "P2_1/c", "property": "large polarons", "method": {"name": "r²SCAN+rVV10, by Fröhlich's model and Feynman's solution of it, from the band masses, the Born charges and the vibrations at Γ, with the response to a field in r²SCAN", "program": "dft", "known_error": "In our tests on six simple semiconductors and halides, the electrons' coupling lay within 20% of the value that follows from measurements in five (listed by Devreese, arXiv:cond-mat/0004497) and was half of it in CuCl (whose measured phonon we took from memory), and holes, edges of d or f bands and compounds of Pb, Bi or Po weren't tested."}, "notes": ["Spin–orbit coupling is left out. Where an edge is made of the levels of In or Te or Br, other than s levels, it can change that carrier's mass severalfold, and the other values change with the mass.", "Masses are in electron masses, at the polar phonons' energy from each band edge, and α is the Fröhlich coupling. The model leaves out short-range forces, which can trap a carrier whatever its α.", "Here k is in the reciprocal vectors of the cell that is given.", "The remaining notes are on the crystal's structure and ground state.", "The gap in r²SCAN+rVV10 is typically 20 to 30% too narrow, by our tests.", "With spin–orbit coupling a gap in r²SCAN+rVV10 is usually too narrow, so it needn't be nearer the real one than the gap without."], "caution": "Some of these results are doubtful; see the notes after them.", "structure": {"cell": {"a": 7.361, "b": 7.608, "c": 8.395, "beta": 117.54}, "sites": [["In", "4e", 0.0223, 0.2001, 0.382], ["Te", "4e", 0.2208, 0.6294, 0.9419], ["Br", "4e", 0.3168, 0.0994, 0.0828]], "relaxed_in": "r²SCAN+rVV10", "starting_structure": "a measured one from the Crystallography Open Database"}, "values": {"electron_frohlich_coupling": null, "electron_polaron_binding_meV": null, "electron_polaron_mass_m_e": null, "hole_frohlich_coupling": null, "hole_polaron_binding_meV": null, "hole_polaron_mass_m_e": null, "mean_longitudinal_polar_phonon_meV": null}, "ground_state": {"method": "r²SCAN+rVV10", "program": "dft", "energy_above_hull_meV_per_atom": 0, "magnetic_order": "none"}, "notes_on_the_results": {"notes": ["A polar vibration is so soft that the coupling depends on small errors in the forces. The lowest polar one lies at 34 cm⁻¹, and its kinetic energy is 42% In, 32% Br and 26% Te. Adding (2.5 meV)² to the square of each vibration's energy changes the coupling by more than our limit of 8%.", "ε∞ is 5.80 and ε₀ is 10.3, and 1/ε∞ − 1/ε₀, as a mean over directions, is 0.0720. The longitudinal polar modes that screen most lie between 5 and 27 meV. One mean stands for them only roughly. Of all this, only ε∞ counts as a value.", "Electrons, at a point near k = (0, 0.04, 0): the conductivity mass is 0.34, and α uses ⟨√m⟩² = 0.35. Summed over the polar modes, α is 1.45, and with a mean phonon of 13 meV the length √(ħ/2mω) is 29.0 Å. The polaron is bound by 19.1 meV, and its mass is 0.45. At 0.28 Å⁻¹ from this edge the band is still within 0.03 eV of it, where even the heaviest fitted mass would put it 0.53 eV away. So the band is flatter along that way than the model takes it to be, or has another valley there, and these carriers' values are rough. None of these numbers for the electrons counts as a value, since they rest on that soft vibration.", "Holes, at Γ: the conductivity mass is 0.59, and α uses ⟨√m⟩² = 0.77. Summed over the polar modes, α is 2.10, and with a mean phonon of 13 meV the length √(ħ/2mω) is 19.4 Å. The polaron is bound by 28.6 meV, and its mass is 1.1. With the band's anisotropy, the coupling is taken to add to the polaron's mass as α = 2.88 would in a round band. By direction and band, the masses run from about 0.25 to 1.8 or more, so one mass stands for them only roughly. None of these numbers for the holes counts as a value, since they rest on that soft vibration."]}, "run_times": {"this_property": ["r²SCAN+rVV10 finite-difference Γ-point phonons with their ground state (12 atoms, 36 k-points): 3.7 min on 4 vCPUs (AMD EPYC).", "r²SCAN DFPT permittivity and Born charges with their ground state (12 atoms, 36 k-points, further k-points of its own for the field's response): 91 s on 4 vCPUs (AMD EPYC).", "r²SCAN+rVV10 single point with band energies, 2 runs (12 atoms, 3×3×3 k-mesh): 17 s (bands at 196 k-points) and 21 s (bands at 105 k-points) on 16 vCPUs (AMD EPYC).", "Together these used 31 vCPU-minutes."]}}